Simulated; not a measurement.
{"formula": "BaRhSb", "space_group": "P2_13", "property": "orbital make-up of the electronic states", "method": {"name": "r²SCAN+rVV10, with Löwdin's projections of the states", "program": "our DFT code", "known_error": "In our tests on 61 crystals, our DFT code and VASP agreed within 0.05 eV on a centre and 1 point on a share nine times in ten, but another choice of orbitals often changes a share by 10 to 60% of itself, and typically moves a centre by 0.1 eV, or by 0.3 for an early metal's d and 0.7 for a metal's p."}, "notes": ["Our DFT code projects the states on free atoms' orbitals, made orthogonal by Löwdin's method, and our own script averages over energy, so counts and shares are approximate.", "A shell's centre is the mean energy of the middle 80% of its filled states, over all its element's atoms, and its marks are the means around their 10% and 90% points. Its count includes its share of the bonds, so a formally empty shell has one too.", "Energies are from the Fermi level, and states are counted down to −12 eV, or −17 for Ba 5p, Sb 5s and Sb 5p. A shell may have gaps between its marks, so its centre is a mean and needn't be a level. Weight in a distant band can pull a mark far out, and the centre too.", "Densities of states are of both spins, and are converged to about 5%, except beside narrow peaks and in dips. Those at the Fermi level are averaged over about 0.1 eV, so beside a steep edge they take in its tail.", "The rest of the states lies in shells that aren't named, such as most elements' outer s, or in no orbital, as between the atoms. Most metals' empty p shells aren't projected on, so their neighbours' counts and shares take in part of that weight.", "The empty d shell of Ba is projected on for the shares, and not for the counts.", "The d shell of Ba is wide enough to take in part of the neighbours' states, so its weight at the Fermi level can be too high.", "These states are calculated without spin–orbit coupling, which would split Ba 5p and Sb 5p."], "structure": {"cell": {"a": 7.01}, "sites": [["Ba", "4a", 0.1025, 0.1025, 0.1025], ["Rh", "4a", 0.8362, 0.8362, 0.8362], ["Sb", "4a", 0.4095, 0.4095, 0.4095]], "relaxed_in": "r²SCAN+rVV10", "starting_structure": "a calculated one from the Open Quantum Materials Database"}, "values": {"filled_shells": {"Ba 5p": {"electrons_per_atom": 6.0, "centre_eV": -13.71, "lower_mark_eV": -13.9, "upper_mark_eV": -13.4}, "Rh 4d": {"electrons_per_atom": 8.7, "centre_eV": -2.09, "lower_mark_eV": -3.8, "upper_mark_eV": -0.9}, "Sb 5s": {"electrons_per_atom": 1.7, "centre_eV": -9.57, "lower_mark_eV": -10.0, "upper_mark_eV": -6.8}, "Sb 5p": {"electrons_per_atom": 3.8, "centre_eV": -2.97, "lower_mark_eV": -4.3, "upper_mark_eV": -0.6}}, "states_at_the_fermi_level_per_eV_per_atom": 0.25, "mean_states_per_eV_per_atom_in_ranges_from_the_fermi_level": {"−1.5 to 0 eV": 0.82, "−0.3 to 0 eV": 0.34, "0 to 0.3 eV": 0.2, "0 to 1.5 eV": 0.46}, "shares_at_the_fermi_level_percent": {"Rh 4d": 36, "Sb 5p": 31, "Ba 5d": 22, "Sb 5s": 2, "the rest": 8}, "states_at_the_fermi_level_per_eV_per_atom_of_its_element": {"Ba 5d": 0.16, "Rh 4d": 0.27, "Sb 5s": 0.012, "Sb 5p": 0.23}}, "ground_state": {"method": "r²SCAN+rVV10", "program": "our DFT code", "energy_above_hull_meV_per_atom": 18, "magnetic_order": "none"}, "notes_on_the_results": {"notes": ["Within 1.5 eV of the Fermi level the density of states, per eV and atom and averaged over about 0.1 eV, is highest (1.84) at the lower end of that range. Within 1.5 eV of the Fermi level it is lowest (0.19) at +0.25 eV.", "The remaining notes are on the crystal's structure and ground state.", "The crystal lies 18 meV per atom above another structure of this formula, one built by analogy with a form of BaRhSn, in space group P2_1/c."]}, "run_times": {"this_property": ["Our DFT code, r²SCAN+rVV10 single point with density of states, 2 runs (12 atoms, 5×5×5 k-mesh, 10×10×10 k-mesh for the density of states): 38 to 43 s each on 16 vCPUs (AMD EPYC).", "Of these, the runs added for the analysis of the shells (methods run: r²SCAN+rVV10) used 11 vCPU-minutes.", "Of these, the runs added for the analysis of the Fermi level (methods run: r²SCAN+rVV10) used 10 vCPU-minutes.", "A calculation may also rest on runs that weren't added for it."]}}